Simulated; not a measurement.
{"formula": "HgI2", "space_group": "P4_2/nmc", "property": "relaxed structure and formation energy", "method": {"name": "r²SCAN+rVV10", "program": "dft", "known_error": "On layered crystals in our tests, it missed measured formation enthalpies by 0.08 eV per atom and volumes by 1.9% on average. Its competing phases and elements may have used any of our builds. Put on one zero, their energies agreed within 0.13 meV per atom in nine of ten, but about one magnetic run in fifty ended in another state."}, "notes": ["A learned potential took the relaxation's first steps, and DFT finished it. No distortion of lower symmetry was looked for, except any that an order of spins or orbitals brings, so the crystal may be unstable against one.", "The values with spin–orbit coupling rest on a further run, with no atom moved. All the others leave it out.", "The hull is built from a list of measured and predicted phases of these elements, in the same method. Most of those were relaxed by a learned potential and then loosely by DFT, which in a few left the potential's cell as it was.", "A label such as I1 counts that element's sites, in the structure's order.", "The gap of a halide in r²SCAN+rVV10 is typically 25 to 35% too narrow, by our tests.", "With spin–orbit coupling a gap in r²SCAN+rVV10 is usually too narrow, so it needn't be nearer the real one than the gap without."], "caution": "Some of these results are doubtful; see the notes after them.", "structure": {"origin_choice": 2, "cell": {"a": 8.845, "c": 12.345}, "sites": [["Hg", "8g", 0.25, 0.001, 0.1243], ["I", "4c", 0.75, 0.25, 0.0162], ["I", "4d", 0.25, 0.25, 0.4807], ["I", "8f", 0.5153, 0.4847, 0.25]], "relaxed_in": "r²SCAN+rVV10", "before_relaxation": {"source": "a measured one from the Crystallography Open Database", "space_group": "P4_2/nmc", "origin_choice": 2, "cell": {"a": 8.786, "c": 12.334}, "sites": [["Hg", "8g", 0.25, 0.0004, 0.1248], ["I", "4c", 0.75, 0.25, 0.0136], ["I", "4d", 0.25, 0.25, 0.4835], ["I", "8f", 0.5138, 0.4862, 0.25]]}}, "values": {"formation_energy_eV_per_atom": -0.327, "energy_above_hull_meV_per_atom": 5, "cohesive_energy_eV_per_atom": 1.54, "band_gap_eV": 1.6, "gap_is_direct": true, "least_direct_gap_eV": 1.6, "density_g_per_cm3": 6.25, "volume_Å3_per_atom": 40.25, "magnetic_order": "none", "formation_energy_with_spin_orbit_eV_per_atom": -0.328, "band_gap_with_spin_orbit_eV": 1.32, "least_direct_gap_with_spin_orbit_eV": 1.32, "dimensions_of_bonding": 2, "is_polar": false, "nearest_neighbours_Å": {"Hg–I": 2.82}, "neighbours": {"Hg": "4 I (3 at 2.82 and 1 at 2.83 Å) [HgI₄ tetrahedron, angles 103 to 113°]", "I1": "2 Hg at 2.82 Å (104° apart)", "I2": "2 Hg at 2.83 Å (102° apart)", "I3": "2 Hg at 2.82 Å (103° apart)"}, "lowest_mixture_of_other_formulas": [{"formula": "HgI3", "space_group": "C2", "share_of_atoms": 0.533, "formation_energy_eV_per_atom": -0.241, "structure_is_from": "OQMD"}, {"formula": "Hg3I4", "space_group": "C2/m", "share_of_atoms": 0.467, "formation_energy_eV_per_atom": -0.286, "structure_is_from": "Alexandria"}], "energy_above_that_mixture_meV_per_atom": -65}, "measured": ["Measured at 200 K: a = 8.786 Å and c = 12.334 Å (Hostettler et al., Acta Crystallographica B, 2002; COD 2103470). The relaxed volume is 1.4% larger. In the measured cell, the relaxed fractional coordinates put every atom within 0.04 Å of its measured place.", "Measured on HgI2 (red tetragonal, P42/nmc): band gap 2.1 eV (300 K).", "Measured on HgI2 (red, P42/nmc): band gap 2.14 eV (polycrystal, 298 K, reflection).", "Measured on HgI2 (tetragonal (red), P42/nmc): band gap 2.1 eV (single crystal).", "Measured on HgI2 (tetragonal, P42/nmc): band gap 2.15 eV.", "Measured on HgI2 (tetragonal, P42/nmc): band gap 2.13 eV (300 K, direct).", "Measured on HgI2 (tetragonal, P42/nmc): band gap 2.13 eV (298 K).", "Measured on HgI2 (α, tetragonal, red, P42/nmc): density 6.36 g/cm³ (293 K).", "Measured on HgI2 (red tetragonal, P42/nmc): density 6.28 g/cm³ (298 K).", "Measured on HgI2 (α (red, tetragonal), P42/nmc): density 6.37 g/cm³.", "Measured on HgI2 (β (yellow, monoclinic)): formation enthalpy -102.9 kJ/mol (298.15 K).", "Measured on HgI2 (red α, tetragonal, P42/nmc): formation enthalpy -105.4 kJ/mol, or -0.3641 eV/atom.", "Measured on HgI2 (tetragonal, P42/nmc): formation enthalpy -105.4 kJ/mol (298 K).", "Measured: volume 39.67 Å³/atom (200 K, diffraction)."], "notes_on_the_results": {"notes": ["Through its 4 I, Hg shares corners with 4 Hg (Hg–I–Hg 102 to 104°).", "The strongest bonds, judged by their lengths, form layers, and the shortest contact between those is I–I at 4.12 Å.", "The formation energy is relative to solid Hg and solid I₂.", "The crystal lies 5 meV per atom above another structure of this formula, a measured one (COD 1535615) in space group Cmc2_1. That structure has a formation energy of −0.332 eV per atom and 39.3 Å³ per atom, and is listed with 6 atoms in its primitive cell. On its own mesh of k-points, that structure's gap is 2.1 eV in r²SCAN+rVV10.", "No moments survive from a start with parallel spins.", "The band gap is direct, at Γ.", "Its band edges weren't searched for again with spin–orbit coupling, so its gap with that may be too wide."]}, "run_times": {"relaxation_and_ground_state": ["r²SCAN+rVV10 single point (24 atoms, 18 k-points, spin-polarised): 13 s on 16 vCPUs (AMD EPYC).", "r²SCAN+rVV10 single point (24 atoms, 8 k-points): 34 s on 4 vCPUs (Intel Xeon Platinum 8488C).", "r²SCAN+rVV10 relaxation, 2 runs (24 atoms): 59 s (18 k-points, 6 steps) and 81 s (36 k-points, 2 steps) on 4 vCPUs.", "r²SCAN+rVV10 single point with band energies, 2 runs (24 atoms, 18 k-points): 38 s (bands at 15 k-points) and 47 s (bands at 4 k-points) on 4 vCPUs (Intel Xeon).", "r²SCAN+rVV10+SOC single point with band energies (24 atoms, 8 k-points, bands at 9 k-points): 35 s on 16 vCPUs (AMD EPYC).", "Together these used 30 vCPU-minutes."]}}